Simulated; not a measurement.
{"formula": "Zr5Ir6Zn", "space_group": "Immm", "property": "relaxed structure and formation energy", "method": {"name": "r²SCAN", "program": "our DFT code", "known_error": "On alloys and other crystals with few anions or none in our tests, it missed measured formation enthalpies by 0.05 eV per atom and volumes by 1.5% on average. Its competing phases and elements may have used any of our builds. Put on one zero, their energies agreed within 0.13 meV per atom in nine of ten, but about one magnetic run in fifty ended in another state."}, "notes": ["A learned potential took the relaxation's first steps, and DFT finished it. No distortion of lower symmetry was looked for, except any that an order of spins or orbitals brings, so the crystal may be unstable against one.", "The values with spin–orbit coupling rest on a further run, with no atom moved. All the others leave it out. In our tests on six compounds, our DFT code and VASP differed by 0.01 eV per atom on average in the coupling's effect on the formation energy.", "The hull is built from a list of measured and predicted phases of these elements, in the same method. Most of those were relaxed by a learned potential and then loosely by DFT, which in a few left the potential's cell as it was.", "In our tests the cohesive energies of 22 transition metals missed by 0.4 eV per atom on average, and a compound carries its elements' errors in proportion.", "The states at the Fermi level are averaged over about 0.1 eV.", "A label such as Zr1 counts that element's sites, in the structure's order.", "The formation energy is relative to ω-Zr (lower in r²SCAN than its usual form), fcc Ir and hcp Zn.", "Our list of phases has no other structure of this formula, so none was compared."], "structure": {"cell": {"a": 4.337, "b": 7.201, "c": 13.092}, "sites": [["Zr", "2a", 0, 0, 0], ["Zr", "4i", 0, 0, 0.34], ["Zr", "4j", 0.5, 0, 0.1638], ["Ir", "4h", 0, 0.2434, 0.5], ["Ir", "8l", 0, 0.257, 0.1669], ["Zn", "2d", 0.5, 0, 0.5]], "relaxed_in": "r²SCAN", "before_relaxation": {"source": "a calculated one from the Alexandria database", "space_group": "Immm", "cell": {"a": 4.38, "b": 7.237, "c": 13.181}, "sites": [["Zr", "2a", 0, 0, 0], ["Zr", "4i", 0, 0, 0.3398], ["Zr", "4j", 0.5, 0, 0.1649], ["Ir", "4h", 0, 0.2448, 0.5], ["Ir", "8l", 0, 0.2566, 0.1666], ["Zn", "2d", 0.5, 0, 0.5]]}}, "values": {"formation_energy_eV_per_atom": -0.826, "energy_above_hull_meV_per_atom": 79, "cohesive_energy_eV_per_atom": 6.88, "band_gap_eV": 0.0, "states_at_fermi_level_per_eV_per_atom": 0.58, "unenhanced_sommerfeld_coefficient_mJ_per_K2_per_mol_of_atoms": 1.37, "density_g_per_cm3": 13.61, "volume_Å3_per_atom": 17.03, "magnetic_order": "none", "formation_energy_with_spin_orbit_eV_per_atom": -0.811, "band_gap_with_spin_orbit_eV": 0.0, "states_at_fermi_level_with_spin_orbit_per_eV_per_atom": 0.57, "dimensions_of_bonding": 3, "is_polar": false, "nearest_neighbours_Å": {"Zr–Ir": 2.73, "Ir–Zn": 2.79}, "neighbours": {"Zr1": "8 Ir (4 at 2.85 and 4 at 2.86 Å) and 4 Zr at 3.05 Å [cuboctahedron]", "Zr2": "8 Ir (2 at 2.73, 4 at 2.79 and 2 at 2.92 Å), 2 Zn at 3.02 Å and 4 Zr (2 at 3.17 and 2 at 3.60 Å)", "Zr3": "8 Ir (2 at 2.82, 2 at 2.83 and 4 at 2.85 Å) and 6 Zr (2 at 3.05, 2 at 3.17 and 2 at 3.60 Å)", "Ir1": "6 Zr (2 at 2.73, 2 at 2.83 and 2 at 2.85 Å), 2 Zn at 2.79 Å and 4 Ir at 3.08 Å", "Ir2": "7 Zr at 2.79 to 2.92 Å, 1 Zn at 2.80 Å and 4 Ir (2 at 3.07 and 2 at 3.08 Å)", "Zn": "8 Ir (4 at 2.79 and 4 at 2.80 Å) and 4 Zr at 3.02 Å [cuboctahedron]"}, "lowest_mixture_of_other_formulas": [{"formula": "ZrIr", "space_group": "Cmcm", "share_of_atoms": 0.5, "formation_energy_eV_per_atom": -0.972, "structure_is_from": "the Materials Project"}, {"formula": "ZrIr2", "space_group": "I4_1/amd", "share_of_atoms": 0.25, "formation_energy_eV_per_atom": -0.863, "structure_is_from": "Alexandria"}, {"formula": "ZrIrZn", "space_group": "Cmcm", "share_of_atoms": 0.25, "formation_energy_eV_per_atom": -0.81, "structure_is_from": "Alexandria"}], "energy_above_that_mixture_meV_per_atom": 79}, "notes_on_the_results": {"notes": ["No lower state came from starting with parallel or opposed spins."]}, "run_times": {"relaxation_and_ground_state": ["The learned potential PET-MAD, first guess at the structure, which DFT may not use (12 atoms): 13 s on 4 vCPUs (AMD EPYC).", "Our DFT code, r²SCAN single point, 8 runs (12 atoms): from 21 s (192 k-points, light settings) to 45 s (192 k-points, spin-polarised, light settings) on 4 vCPUs (Intel Xeon), summing to 4.3 min.", "Our DFT code, r²SCAN single point, 5 runs: from 14 s (12 atoms, 480 k-points) to 59 s (24 atoms, 96 k-points, spin-polarised, light settings) on 16 vCPUs (Intel Xeon), summing to 3.2 min.", "Our DFT code, r²SCAN relaxation (12 atoms, 192 k-points, 9 steps): 17 s on 16 vCPUs (Intel Xeon).", "Our DFT code, r²SCAN single point with band energies (12 atoms, 243 k-points, bands at 193 k-points): 23 s on 16 vCPUs (Intel Xeon).", "Our DFT code, r²SCAN single point with density of states (12 atoms, 135 k-points, 1,080-point k-mesh for the density of states): 14 s on 16 vCPUs (Intel Xeon).", "Our DFT code, r²SCAN+SOC single point with density of states (12 atoms, 135 k-points, 1,080-point k-mesh for the density of states): 57 s on 16 vCPUs (Intel Xeon).", "Together these used 99 vCPU-minutes."]}}